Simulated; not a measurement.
{"formula": "BaRh2", "space_group": "Fd-3m", "property": "orbital make-up of the electronic states", "method": {"name": "r²SCAN, with Löwdin's projections of the states", "program": "our DFT code", "known_error": "In our tests on 61 crystals, our DFT code and VASP agreed within 0.05 eV on a centre and 1 point on a share nine times in ten, but another choice of orbitals often changes a share by 10 to 60% of itself, and typically moves a centre by 0.1 eV, or by 0.3 for an early metal's d and 0.7 for a metal's p."}, "notes": ["Our DFT code projects the states on free atoms' orbitals, made orthogonal by Löwdin's method, and our own script averages over energy, so counts and shares are approximate.", "A shell's centre is the mean energy of the middle 80% of its filled states, over all its element's atoms, and its marks are the means around their 10% and 90% points. Its count includes its share of the bonds, so a formally empty shell has one too.", "Energies are from the Fermi level, and states are counted down to −12 eV, or −17 for Ba 5p. A shell may have gaps between its marks, so its centre is a mean and needn't be a level. Weight in a distant band can pull a mark far out, and the centre too.", "Densities of states are of both spins, and are converged to about 5%, except beside narrow peaks and in dips. Those at the Fermi level are averaged over about 0.1 eV, so beside a steep edge they take in its tail.", "The rest of the states lies in shells that aren't named, such as most elements' outer s, or in no orbital, as between the atoms. Most metals' empty p shells aren't projected on, so their neighbours' counts and shares take in part of that weight.", "The empty d shell of Ba is projected on for the shares, and not for the counts.", "The d shell of Ba is wide enough to take in part of the neighbours' states, so its weight at the Fermi level can be too high.", "These states are calculated without spin–orbit coupling, which would split Ba 5p.", "The remaining notes are on the crystal's structure and ground state.", "A real form can lie above another if it is made at high pressure or temperature. DFT can also misrank two forms, as r²SCAN puts rutile above anatase, and hcp Co above bcc."], "caution": "The crystal's structure or ground state is in some doubt; see the notes after the results.", "structure": {"origin_choice": 2, "cell": {"a": 7.859}, "sites": [["Ba", "8a", 0.125, 0.125, 0.125], ["Rh", "16d", 0.5, 0.5, 0.5]], "relaxed_in": "r²SCAN", "starting_structure": "a calculated one from the Materials Project"}, "values": {"filled_shells": {"Ba 5p": {"electrons_per_atom": 5.9, "centre_eV": -12.8, "lower_mark_eV": -13.7, "upper_mark_eV": -11.1}, "Rh 4d": {"electrons_per_atom": 8.5, "centre_eV": -1.76, "lower_mark_eV": -3.3, "upper_mark_eV": -0.4}}, "states_at_the_fermi_level_per_eV_per_atom": 0.81, "mean_states_per_eV_per_atom_in_ranges_from_the_fermi_level": {"−1.5 to 0 eV": 1.83, "−0.3 to 0 eV": 1.03, "0 to 0.3 eV": 0.89, "0 to 1.5 eV": 0.48}, "shares_at_the_fermi_level_percent": {"Rh 4d": 86, "Ba 5d": 6, "the rest": 7}, "states_at_the_fermi_level_per_eV_per_atom_of_its_element": {"Ba 5d": 0.15, "Rh 4d": 1.04}}, "ground_state": {"method": "r²SCAN", "program": "our DFT code", "energy_above_hull_meV_per_atom": 42, "magnetic_order": "ferromagnetic"}, "notes_on_the_results": {"notes": ["Within 1.5 eV of the Fermi level the density of states, per eV and atom and averaged over about 0.1 eV, is highest (3.17) at −0.65 eV. It stays above half of that from −0.88 to −0.28 eV. Within 1.5 eV of the Fermi level it is lowest (0.26) at +1.20 eV.", "The remaining notes are on the crystal's structure and ground state.", "The crystal lies 42 meV per atom above another structure of this formula, one from our own calculations in space group P4_332.", "DFT often gives a metal weak moments that the real one lacks, so this one's may not be real."]}, "run_times": {"this_property": ["Our DFT code, r²SCAN single point with density of states, 4 runs (6 atoms, 15×15×15 k-mesh for the density of states, spin-polarised): from 14 s (8×8×8 k-mesh) to 47 s (12×12×12 k-mesh) on 16 vCPUs, summing to 1.9 min.", "Of these, the runs added for the analysis of the shells used 13 vCPU-minutes.", "Of these, the runs added for the analysis of the Fermi level used 18 vCPU-minutes."]}}